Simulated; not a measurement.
{"formula": "RbTl2NbO4", "space_group": "Pmn2_1", "property": "Bader charges", "method": {"name": "r²SCAN+rVV10, with Bader's analysis of the density", "program": "our DFT code", "known_error": "In our tests on over 100 crystals, our DFT code's and VASP's mean charges of an element differed by 0.01 e in the median, and by about 0.3 e at most, in perchlorates, where our DFT code's match a calculation with all the electrons."}, "notes": ["A Bader charge is not an oxidation state: in a salt it's usually smaller, and in an alloy it also counts how the atoms share the space.", "Our own script averages the atoms' charges, and gives any maximum of the density on a bond between two like atoms of a non-metal or metalloid to those atoms.", "The values leave out spin–orbit coupling.", "The remaining notes are on the crystal's structure and ground state.", "The gap in r²SCAN+rVV10 is typically 20 to 30% too narrow, by our tests."], "caution": "The crystal's structure or ground state is in some doubt; see the notes after the results.", "structure": {"cell": {"a": 8.046, "b": 7.297, "c": 5.946}, "sites": [["Rb", "2a", 0, 0.1729, 0], ["Tl", "4b", 0.2324, 0.6531, 0.0019], ["Nb", "2a", 0, 0.91, 0.4897], ["O", "2a", 0, 0.1674, 0.4933], ["O", "2a", 0, 0.8207, 0.7833], ["O", "4b", 0.1835, 0.8381, 0.3282]], "relaxed_in": "r²SCAN+rVV10", "starting_structure": "a calculated one from the Alexandria database"}, "values": {"mean_charges_e": {"Rb": 0.84, "Tl": 0.69, "Nb": 2.64, "O": -1.22}, "mean_basin_volumes_Å3": {"Rb": 25.5, "Tl": 33.3, "Nb": 11.9, "O": 17.7}}, "ground_state": {"method": "r²SCAN+rVV10", "program": "our DFT code", "energy_above_hull_meV_per_atom": 60, "magnetic_order": "none"}, "notes_on_the_results": {"notes": ["The remaining notes are on the crystal's structure and ground state.", "The crystal's relaxation moved far from the starting structure."]}, "run_times": {"this_property": ["Our DFT code, r²SCAN+rVV10 single point with Bader charges (16 atoms, 120 k-points): 16 s on 16 vCPUs (Intel Xeon)."]}}